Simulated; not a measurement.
{"formula": "CsBa2Ta3O10", "space_group": "P4/mmm", "property": "point defect", "of": {"defect": "interstitial H"}, "method": {"name": "r²SCAN supercell at one k-point, searched from several starting structures in PBEsol, corrected for its size, and set against HSE06's band edges", "program": "VASP 6.6.1, with our DFT code for the band edges and the permittivity, and pydefect 0.10.1 for the correction", "known_error": "Hydrogen's levels were 0.07 eV from measured ones on average in eight semiconductors, though in wide gaps it came out deep where a shallow state is also seen; formation energies were 0.5 eV off for Schottky and Frenkel pairs, nearly all in halides, and a like calculation of neutral oxygen vacancies was 0.8 eV off."}, "notes": ["Charges from +1 to −1 were calculated, in a supercell of 128 atoms whose images lie 11.2 Å apart. There, at one mean-value k-point, away from Γ, VASP relaxed eleven defect structures with PBEsol, and then, with r²SCAN, the best at each charge that the defect held. A relaxation stops, often at its first step in the second functional, once it is predicted to gain under 4 meV more in the first or 8 meV in the second, and that gain is counted. One that runs out of steps may have up to 50 meV left. The size correction (after Kumagai and Oba) uses a static permittivity of 15 to 35 by axis.", "Only its likeliest places were calculated, so a lower one may have been missed. Only the nearest neighbours are listed, so longer bonds may be left out. In such a compound of Ta, HSE06's gap may be too wide as well as too narrow, and the levels' depths err with it. The edges' error also passes into the formation energies of charged states, and of those with a shallow or localised carrier.", "The remaining notes are on the crystal's structure and ground state.", "The gap in r²SCAN is typically 20 to 30% too narrow, by our tests."], "caution": "Some of these results are doubtful; see the notes after them.", "values": {"host_band_gap_eV": 3.38, "stable_charges": [1, 0], "transition_levels": [{"charges": "+1/0", "above_valence_band_eV": 3.37, "below_conduction_band_eV": 0.01, "kind": "shallow donor"}], "formation_energy_with_fermi_level_at_valence_band_top_eV": {"+1": -2.2, "0": 1.17}, "formation_energy_with_fermi_level_in_mid_gap_eV": -0.51, "growth_for_these_energies": {"favours_the_defect": "most", "chemical_potentials_from_elements_at_0_K_eV": {"H": -0.71}, "in_equilibrium_with": ["H₂ gas at 1000 K and 1 bar"]}}, "structure": {"cell": {"a": 3.963, "c": 15.901}, "sites": [["Cs", "1a", 0, 0, 0], ["Ba", "2g", 0, 0, 0.3566], ["Ta", "1d", 0.5, 0.5, 0.5], ["Ta", "2h", 0.5, 0.5, 0.2109], ["O", "2e", 0, 0.5, 0.5], ["O", "2h", 0.5, 0.5, 0.1001], ["O", "2h", 0.5, 0.5, 0.376], ["O", "4i", 0, 0.5, 0.2357]], "relaxed_in": "r²SCAN", "starting_structure": "a calculated one, made by putting other elements into a structure from the Materials Project or the Crystallography Open Database and relaxing it with the learned potential PET-OMat"}, "ground_state": {"method": "r²SCAN", "program": "our DFT code", "energy_above_hull_meV_per_atom": 0, "magnetic_order": "none"}, "notes_on_the_results": {"notes": ["Aligned by the mean electrostatic potential, HSE06's valence-band top lies 0.73 eV below r²SCAN's, and its conduction-band bottom 0.22 eV above r²SCAN's, whose gap is 2.43 eV with the supercell's settings. These values leave out spin–orbit coupling, which hardly changes the ground state's gap. Unless it is said below, a deep level stays put while those edges move, so its depth changes by that edge's shift.", "The level (+1/0) is shallow: no deeper state of its electron was found by a search that began in PBEsol, and a hydrogen-like model with a calculated band mass of 0.44 free-electron masses binds it by under 0.01 eV.", "At a charge of +1, it has 1 O at 0.96 Å.", "With the Fermi level at the valence-band top, the formation energy is 6.02 eV at a charge of −1. By these runs that charge is never stable, and in a larger cell the defect may not keep it.", "H₂ is taken as no richer than at 1000 K and 1 bar, and all else is at 0 K. Steam and hydrogen's other gaseous compounds are counted only as solids at 0 K, so in a crystal that hydrogen reduces easily the true formation energy is higher. With the Fermi level less than 2.20 eV above the valence-band top its energy is below zero, so it would form until it had pushed the Fermi level back."]}, "run_times": {"this_property": ["Our DFT code, HSE06 single point with band energies (16 atoms, 36 k-points, bands at 3 k-points): 77 s on 16 vCPUs (Intel Xeon).", "Our DFT code, r²SCAN single point with band energies (16 atoms, 98 k-points, bands at 4 k-points): 19 s on 4 vCPUs (Intel Xeon).", "Our DFT code, r²SCAN DFPT Γ-point phonons, permittivity and Born charges with their ground state (16 atoms, 64 k-points, further k-points of its own for the field's response): 50 s on 16 vCPUs (Intel Xeon).", "pydefect, finite-size charge corrections, 12 runs: 2 to 4 s each on 4 vCPUs, summing to 27 s.", "Its runs, timed or not, include those on the perfect crystal, and any on an element, but not those behind its hull of competing phases."]}}